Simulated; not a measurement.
{"formula": "PbAlOsO6", "space_group": "P312", "property": "band gap", "method": {"name": "HSE06, without phonons or spin–orbit coupling", "program": "dft", "known_error": "In our one test on a magnet of a 4d or 5d metal HSE06's gap was about 2 eV wider than the measured one, and in 44 magnetic insulators of 3d metals it missed by 0.7 eV on average."}, "notes": ["Whether the gap is direct is judged in the zone of the magnetic cell, which is twice as large as the crystal's primitive cell and folds its bands.", "Spin–orbit coupling, which is left out, may narrow or close this gap.", "In our tests on 186 insulators with lead, it took 0.3 eV off the gap in the median, and up to 1.4.", "HSE06 with spin–orbit coupling isn't set up here for magnets.", "An atomic sphere holds only a third to three quarters of a 4d or 5d ion's spin.", "The remaining notes are on the crystal's structure and ground state.", "The magnetic orders were compared without spin–orbit coupling, which is strong on Os, and can change which is lowest.", "r²SCAN can choose the wrong magnetic order, or give one to a crystal that really has none."], "caution": "Some of these results are doubtful; see the notes after them.", "structure": {"cell": {"a": 5.059, "c": 5.188}, "sites": [["Pb", "1a", 0, 0, 0], ["Al", "1d", "1/3", "2/3", 0.5], ["Os", "1f", "2/3", "1/3", 0.5], ["O", "6l", 0.3879, 0.0012, 0.7032]], "relaxed_in": "r²SCAN", "starting_structure": "a calculated one from the Alexandria database"}, "values": {"band_gap_eV": 0.61, "gap_type": "indirect", "least_direct_gap_eV": 0.89, "band_gap_with_spin_orbit_eV": null, "sizes_of_the_largest_moments_within_atomic_spheres_μB": {"Os": 0.48}}, "ground_state": {"method": "r²SCAN", "program": "dft", "energy_above_hull_meV_per_atom": 33, "band_gap_eV": 0.16, "band_gap_with_spin_orbit_eV": 0.0, "magnetic_order": "antiferromagnetic"}, "notes_on_the_results": {"notes": ["HSE06 can hold up moments and open a false gap in a compound of a 4d or 5d metal that is really a metal, as many ruthenates and molybdates are."]}, "run_times": {"this_property": ["HSE06 single point with band energies, 3 runs (18 atoms, 32 k-points, bands at 3 k-points, spin-polarised): 52 to 78 s each on 16 vCPUs, summing to 3.1 min.", "PBEsol+U single point, 6 runs (18 atoms, 12 k-points, spin-polarised): 4 to 7 s each on 4 vCPUs (Intel Xeon), summing to 37 s.", "PBEsol+U search for the lowest filling of the orbitals (18 atoms, 12 k-points, spin-polarised, light settings): 64 s on 4 vCPUs (Intel Xeon).", "Together these used 56 vCPU-minutes."]}}